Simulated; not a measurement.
{"title": "First ligand exchange, on hydroxylated hexagonal La₂O₃(0001), with 10.0 OH per nm²: WF₆ binds at O–H and loses F as HF", "sort": "first ligand exchange", "process": "Steps of this sort occur in a precursor's half-cycle of atomic layer deposition. These molecules and this surface are one of many combinations that were calculated for comparison, and need not be a working process.", "equation": "O–H* + WF₆ → O–WF₅* + HF", "notation": "A star marks what is bound to the surface.", "surface": "hydroxylated hexagonal La₂O₃(0001), with 10.0 OH per nm²", "molecules": ["WF₆, tungsten hexafluoride", "HF, hydrogen fluoride"], "series": [{"series": "on several surfaces: WF₆ binds at X–H and loses F as HF", "what_changes": "the surface", "here": "hydroxylated hexagonal La₂O₃(0001), with 10.0 OH per nm²"}], "method": {"slab": "The slab was cut from the bulk crystal, with 2 layers of five planes, of which the lowest is held. Water was split on it, at places that were sought with the learned potential PET-MAD and ranked in r²SCAN+rVV10. Its top layer is an oxyhydroxide, with one OH in twelve buried. Its back is bare and relaxed. The cell has r²SCAN+rVV10's own lattice constants. The ending has many forms. This is the lowest that a search found in this cell, and an adsorbate may bring about a lower one. For this record DFT relaxed all but the 45 held atoms of the slab's 108 (La₃₆H₁₂O₆₀), in a periodic cell of 11.79 by 11.79 Å at 120° (1.20 nm²) that is 27.5 Å high.", "dft": "Plane-wave PAW DFT in our DFT code, with a cutoff of 570 eV (around which the plane waves fade out), the Γ point alone, Gaussian smearing of 0.01 eV and a dipole correction. Each gas is one molecule in a box, at the same cutoff. Structures were converged on r²SCAN+rVV10's own forces, to 0.03 eV/Å unless a doubt says otherwise, by our optimiser, in which a learned potential only chooses the next point. Each energy is then a single point with a search for lower electronic states, magnetic ones included. The values in HSE06-D3(BJ), rev-vdW-DF2, RPBE and ωB97M-V are such single points on r²SCAN+rVV10's structures, and not those methods' own minima or saddles. RPBE has no dispersion term, so can put a state that dispersion binds, as it does a large adsorbed molecule, far too high.", "search": "Paths were searched with the potential PET-MAD (PET-MAD-S 1.6, learned from r²SCAN without spin), with D3(BJ) added. From 32 choices of reacting atoms it relaxed 224 poses with the bonds half made, tried to climb from 35 of them to saddles, and drove the bonds from 20 other starts, and found 5 paths, repeats included. The choices were of these sorts: at an OH bonded to two La, with that group's own hydrogen; at an OH bonded to three La, with that group's own hydrogen; at an OH bonded to three La, with the proton of a neighbour, an OH bonded to two La; at an OH bonded to two La, with the proton of a neighbour, an OH bonded to three La; at an OH bonded to three La, with that group's own hydrogen, from a start that also touches an OH bonded to three La. A second learned potential made 179 further searches for saddles and relaxed 200 poses of the adsorbed gas. 7 of the lowest paths were then tried in DFT. The record gives one that runs downhill from the gas if there is one, and otherwise the lowest, preferring those without side reactions. Each saddle has a negative curvature in DFT, and was followed down on both sides. A lower path, or another reaction altogether, may exist. Any barrier between the gas and the path's start wasn't searched for in DFT.", "zero_point_terms": "They are harmonic, from the vibrations of 20 atoms at and around the reacting bonds, with all the others held. Each is for r²SCAN+rVV10's own states, and needn't suit a method whose value is between others.", "warnings": "The optimiser's points go through the program's interface for dynamics, which can warn of a trajectory's energy whenever the search jumps to an unrelated structure. A real change of electronic state at a given structure shows against its single point, and is then listed as a doubt."}, "known_errors": ["This sort of step missed our check against measurements. Against 4 measured apparent activation energies, of silanes with silica's OH and of water with Al–CH₃, with zero-point terms added, r²SCAN+rVV10 was off by 0.27 eV on average (31% of their mean size), and too low in 2. On the same structures the error was 0.26 eV (30%) in HSE06-D3(BJ), 0.28 eV (33%) in rev-vdW-DF2, 0.48 eV (56%) in RPBE. Of 5 differences over 0.3 eV between those cases, r²SCAN+rVV10 had the right sign in 3, and was off by 0.45 eV (55%) on average. One reference was measured in supercritical CO₂, and one is our slope through two measured rates. No barrier of a metal precursor, or on a nitride, was checked. As a rough test of energies, one molecule's ligand exchanges in r²SCAN+rVV10 released this share of a whole cycle's measured heat, which includes the film's condensation: 72% for Al₂O₃.", "In 97 random steps of this kind, searched with one potential, a second search with twice the tries found a path more than 0.1 eV lower, or one with no barrier, in 16, where barriers averaged 0.9 eV. Three slower ones hadn't ended, and neither search can find a mechanism that wasn't among its routes.", "On our structures, mostly of non-metals, VASP's single points repeated 133 of r²SCAN+rVV10's barriers to 0.008 eV on average (1% of their mean size), and 159 reaction energies to 0.012 eV (1%). A finer k-mesh moved such values by under 0.01 eV on average (under 1%), and by 0.17 eV at most.", "Energies are electronic ones, extrapolated to no smearing, with no zero-point, thermal or entropy terms and no spin–orbit coupling. They hold for this slab and coverage, and the slab's size wasn't varied for this case."], "doubts": ["Some of these results are doubtful; see the notes after them."], "reacting_bonds": {"site_and_mechanism": "at an OH bonded to three La, with that group's own hydrogen, from a start that also touches an OH bonded to three La", "bonds_to_form": ["H94–F111", "W109–O91"], "bonds_to_break": ["O91–H94"], "pairs_that_the_search_drew_together": ["W109–O87"], "bonds_free_to_break_or_stay": ["W109–F111"]}, "outcome": "One saddle was found on the path.", "values": [{"quantity": "barrier", "definition": "The energy of the saddle less that of the adsorbed complex. The path itself starts 0.43 eV above the latter, and no barrier between those two was calculated.", "eV": {"r²SCAN+rVV10": 0.94, "HSE06-D3(BJ)": 1.07, "rev-vdW-DF2": 0.92, "RPBE": 1.19, "ωB97M-V": 1.05}, "agreement": "The slab's 4 methods with dispersion span 0.15 eV, or 16% of r²SCAN+rVV10's value.", "zero_point_term_to_add_eV": {"r²SCAN+rVV10": -0.06}}, {"quantity": "saddle's energy from the gas", "definition": "The energy of the saddle less that of the reactants apart. It's negative where the saddle lies below the gas's level.", "eV": {"r²SCAN+rVV10": -2.32, "HSE06-D3(BJ)": -2.31, "rev-vdW-DF2": -1.9, "RPBE": -0.36, "ωB97M-V": -2.17}, "agreement": "The slab's 4 methods with dispersion agree on the sign, and span 0.42 eV, or 18% of r²SCAN+rVV10's value. RPBE, without dispersion, has the same sign as r²SCAN+rVV10.", "zero_point_term_to_add_eV": {"r²SCAN+rVV10": 0.03}}, {"quantity": "reverse barrier", "definition": "The energy of the saddle less that of the path's end.", "eV": {"r²SCAN+rVV10": 0.8, "HSE06-D3(BJ)": 0.89, "rev-vdW-DF2": 0.8, "RPBE": 0.89, "ωB97M-V": 0.86}, "agreement": "The slab's 4 methods with dispersion span 0.09 eV, or 11% of r²SCAN+rVV10's value.", "zero_point_term_to_add_eV": {"r²SCAN+rVV10": -0.06}}, {"quantity": "adsorption energy", "definition": "The energy of the adsorbed complex less that of the reactants apart. It's negative where the gas binds. The value includes a change of the surface's own, in which La76–O88, La77–O92, La80–O88 and O92–H95 parted. Only places near the reacting sites were searched.", "eV": {"r²SCAN+rVV10": -3.26, "HSE06-D3(BJ)": -3.38, "rev-vdW-DF2": -2.82, "RPBE": -1.55, "ωB97M-V": -3.22}, "agreement": "The slab's 4 methods with dispersion agree on the sign, and span 0.56 eV, or 17% of r²SCAN+rVV10's value. RPBE, without dispersion, has the same sign as r²SCAN+rVV10.", "zero_point_term_to_add_eV": {"r²SCAN+rVV10": 0.09}}, {"quantity": "reaction energy", "definition": "The energy of the products apart less that of the reactants apart. It's negative where the step releases energy. The surface after was relaxed from this path's end, and may not be in its lowest form.", "eV": {"r²SCAN+rVV10": -2.43, "HSE06-D3(BJ)": -2.62, "rev-vdW-DF2": -2.13, "RPBE": -1.04, "ωB97M-V": -2.48}, "agreement": "The slab's 4 methods with dispersion agree on the sign, and span 0.49 eV, or 20% of r²SCAN+rVV10's value. RPBE, without dispersion, has the same sign as r²SCAN+rVV10.", "zero_point_term_to_add_eV": {"r²SCAN+rVV10": 0.02}}, {"quantity": "reaction energy before anything leaves", "definition": "The energy of the path's end less that of the reactants apart.", "eV": {"r²SCAN+rVV10": -3.12, "HSE06-D3(BJ)": -3.2, "rev-vdW-DF2": -2.7, "RPBE": -1.25, "ωB97M-V": -3.03}, "agreement": "The slab's 4 methods with dispersion agree on the sign, and span 0.50 eV, or 16% of r²SCAN+rVV10's value. RPBE, without dispersion, has the same sign as r²SCAN+rVV10.", "zero_point_term_to_add_eV": {"r²SCAN+rVV10": 0.1}}, {"quantity": "desorption energy of what leaves", "definition": "The energy of the products apart less that of the path's end. It includes the surface's relaxation afterwards, and no barrier to it was searched for.", "eV": {"r²SCAN+rVV10": 0.69, "HSE06-D3(BJ)": 0.58, "rev-vdW-DF2": 0.57, "RPBE": 0.21, "ωB97M-V": 0.55}, "agreement": "The slab's 4 methods with dispersion agree on the sign, and span 0.14 eV, or 20% of r²SCAN+rVV10's value. RPBE, without dispersion, has the same sign as r²SCAN+rVV10.", "zero_point_term_to_add_eV": {"r²SCAN+rVV10": -0.07}}], "rate_constants": {"about": "log₁₀ of rates in s⁻¹ over one saddle at one site, by harmonic transition-state theory. Each takes its method's energies, and r²SCAN+rVV10's quantum vibrations of the atoms that the zero-point terms cover, with those under 50 cm⁻¹ raised to that. The spread is that of the methods with dispersion. It isn't the whole error, since tunnelling, other paths, anharmonic motion and the other atoms' entropy are left out. None is given where a barrier is too low for the theory, or from a molecule that the method binds by under 3kT. They haven't been checked against measurements, and aren't rates of growth or etching.", "tables": [{"of": "From the adsorbed complex over the saddle. The molecule can desorb instead, so this doesn't rank gases by how readily they react.", "rates": [{"celsius": 100, "log10_per_second": {"r²SCAN+rVV10": -0.2, "HSE06-D3(BJ)": -2.0, "rev-vdW-DF2": 0.1, "RPBE": -3.6, "ωB97M-V": -1.6}, "spread_in_decades": 2.1}, {"celsius": 200, "log10_per_second": {"r²SCAN+rVV10": 2.3, "HSE06-D3(BJ)": 0.9, "rev-vdW-DF2": 2.5, "RPBE": -0.4, "ωB97M-V": 1.2}, "spread_in_decades": 1.6}, {"celsius": 300, "log10_per_second": {"r²SCAN+rVV10": 3.9, "HSE06-D3(BJ)": 2.7, "rev-vdW-DF2": 4.1, "RPBE": 1.7, "ωB97M-V": 3.0}, "spread_in_decades": 1.4}, {"celsius": 400, "log10_per_second": {"r²SCAN+rVV10": 5.0, "HSE06-D3(BJ)": 4.0, "rev-vdW-DF2": 5.2, "RPBE": 3.1, "ωB97M-V": 4.2}, "spread_in_decades": 1.2}]}, {"of": "Backwards from the path's end over the saddle. The molecule can desorb instead, so this doesn't rank gases by how readily they react.", "rates": [{"celsius": 100, "log10_per_second": {"r²SCAN+rVV10": 2.3, "HSE06-D3(BJ)": 1.1, "rev-vdW-DF2": 2.2, "RPBE": 1.1, "ωB97M-V": 1.5}, "spread_in_decades": 1.2}, {"celsius": 200, "log10_per_second": {"r²SCAN+rVV10": 4.4, "HSE06-D3(BJ)": 3.4, "rev-vdW-DF2": 4.4, "RPBE": 3.5, "ωB97M-V": 3.8}, "spread_in_decades": 1.0}, {"celsius": 300, "log10_per_second": {"r²SCAN+rVV10": 5.8, "HSE06-D3(BJ)": 5.0, "rev-vdW-DF2": 5.8, "RPBE": null, "ωB97M-V": 5.3}, "spread_in_decades": 0.8}, {"celsius": 400, "log10_per_second": {"r²SCAN+rVV10": 6.8, "HSE06-D3(BJ)": 6.1, "rev-vdW-DF2": 6.7, "RPBE": null, "ωB97M-V": 6.4}, "spread_in_decades": 0.7}]}]}, "notes": ["A separate search over sites and conformers found no product of this equation alone that lies more than 0.05 eV below this path's."], "states": {"about": "All of these are r²SCAN+rVV10's, unless a key names another method. An atom's number is its place in the cell, and a bonded neighbour is any atom within about 1.3 times the sum of the covalent radii, which at a saddle can be a mere contact. Energies count from the surface before the step, with any arriving gas far away. An imaginary wavenumber is from DFT's curvature along a direction that the optimiser's model gave, so its size is a lower limit. Stiff vibrations are the harmonic ones above 1300 cm⁻¹, of the atoms around the reacting bonds alone. A slab's gap and edges are those of the whole thin slab at its k-points, surface states and underside included, so they aren't the material's own. Where a molecule has no bound empty level, its LUMO is a state of its box. The dipole is the whole cell's, and is positive where its positive end is on top.", "in_order": [{"state": "the surface before the step", "is": "a minimum", "lengths_Å": {"O91–H94": 0.96}, "stiff_vibrations_per_cm": [3014, 3824, 3838, 3850], "bonded_neighbours_Å": {"O87": "H108 0.96, La78 2.47, La79 2.52, La75 2.63", "O91": "H94 0.96, La76 2.47, La79 2.61, La75 2.83", "H94": "O91 0.96"}, "bader_charges_e": {"O87": -1.29, "O91": -1.31, "H94": 0.54}, "gap_eV": {"r²SCAN+rVV10": 3.76, "HSE06-D3(BJ)": 4.39}, "band_edges_from_the_vacuum_eV": {"r²SCAN+rVV10": {"highest_filled": -4.61, "lowest_empty": -0.85}, "HSE06-D3(BJ)": {"highest_filled": -5.22, "lowest_empty": -0.83}}, "dipole_e_Å": 0.69}, {"state": "the arriving gas", "is": "a molecule of WF₆", "lengths_Å": {"W109–F111": 1.84}, "bonded_neighbours_Å": {"W109": "F115 1.84, F114 1.84, F113 1.84, F110 1.84, F111 1.84, F112 1.84", "F111": "W109 1.84"}, "bader_charges_e": {"W109": 3.51, "F111": -0.58}, "homo_lumo_gap_eV": {"r²SCAN+rVV10": 5.94, "HSE06-D3(BJ)": 7.39}}, {"state": "the adsorbed complex", "is": "a minimum off the path, the lowest that was found with the gas whole, which may lie at another site", "energy_eV": -3.26, "lengths_Å": {"W109–F111": 1.89, "W109–O92": 1.78, "F112–La77": 2.54}, "stiff_vibrations_per_cm": [1501, 2523, 3058, 3812, 3835], "bonded_neighbours_Å": {"La77": "O68 2.39, O86 2.42, O71 2.45, O89 2.56, O65 2.63, O83 2.66, O100 2.78, F112 2.54", "O92": "W109 1.78, La80 2.54, La73 2.58", "W109": "O92 1.78, F110 1.88, F111 1.89, F115 1.91, F114 1.93, F113 2.02, F112 2.06", "F111": "W109 1.89", "F112": "W109 2.06, La77 2.54"}, "bader_charges_e": {"La77": 2.16, "O92": -1.09, "W109": 3.39, "F111": -0.63, "F112": -0.74, "sum over the atoms from the gas": -0.67}, "gap_eV": {"r²SCAN+rVV10": 2.79, "HSE06-D3(BJ)": 3.8}, "dipole_e_Å": -0.48, "other_bonds_since_the_reactants": "La73–F113, La77–F112, O88–H95 and O92–W109 formed, and La76–O88, La77–O92, La80–O88 and O92–H95 parted"}, {"state": "the path's start", "is": "a minimum", "energy_eV": -2.82, "lengths_Å": {"H94–F111": 2.19, "W109–O91": 2.02, "O91–H94": 0.97, "W109–O87": 1.85, "W109–F111": 1.91}, "other_bonds_since_the_reactants": "La75–F115, La76–F115, La79–F114 and O101–H108 formed, and W109–F114 and W109–F115 lengthened by over a fifth, and La75–O91 and O87–H108 parted"}, {"state": "the saddle", "is": "a saddle", "energy_eV": -2.32, "lengths_Å": {"H94–F111": 1.18, "W109–O91": 1.94, "O91–H94": 1.16, "W109–O87": 1.83, "W109–F111": 2.34}, "angles_deg": {"O91–H94–F111": 144, "W109–F111–H94": 68, "H94–O91–W109": 86, "F111–W109–O91": 62}, "imaginary_wavenumber_per_cm": 542, "stiff_vibrations_per_cm": [1777, 2946, 3289, 3841], "bonded_neighbours_Å": {"O87": "W109 1.83, La75 2.57, La78 2.73, La79 2.82", "O91": "H94 1.16, W109 1.94, La79 2.54, La76 2.61", "H94": "O91 1.16, F111 1.18", "W109": "O87 1.83, O91 1.94, F112 1.86, F113 1.87, F110 2.00, F114 2.08, F115 2.18, F111 2.34", "F111": "H94 1.18, W109 2.34"}, "bader_charges_e": {"O87": -1.14, "O91": -1.21, "H94": 0.66, "W109": 3.31, "F111": -0.72}, "gap_eV": {"r²SCAN+rVV10": 2.87, "HSE06-D3(BJ)": 3.88}, "dipole_e_Å": -0.55, "other_bonds_since_the_reactants": "La75–F115, La76–F115, La79–F114 and O101–H108 formed, and La75–O91 and O87–H108 parted"}, {"state": "the path's end", "is": "a minimum", "energy_eV": -3.12, "lengths_Å": {"H94–F111": 0.99, "W109–O91": 1.84, "O91–H94": 1.47, "W109–O87": 1.83, "W109–F111": 3.95}, "stiff_vibrations_per_cm": [2621, 2897, 3330, 3845], "bonded_neighbours_Å": {"O87": "W109 1.83, La75 2.61, La79 2.70, La78 2.80", "O91": "W109 1.84, La79 2.63, La76 2.72", "H94": "F111 0.99", "W109": "O87 1.83, O91 1.84, F112 1.87, F113 1.89, F110 2.01, F114 2.03, F115 2.12", "F111": "H94 0.99, La74 2.86"}, "bader_charges_e": {"O87": -1.16, "O91": -1.16, "H94": 0.72, "W109": 3.3, "F111": -0.79}, "gap_eV": {"r²SCAN+rVV10": 2.83, "HSE06-D3(BJ)": 3.84}, "dipole_e_Å": -0.4, "other_bonds_since_the_reactants": "La74–F111, La75–F115, La76–F115, La79–F114 and O101–H108 formed, and La75–O91 and O87–H108 parted"}, {"state": "the surface after the step", "is": "a minimum", "lengths_Å": {"W109–O91": 1.8, "W109–O87": 1.84}, "stiff_vibrations_per_cm": [2959, 3236, 3842], "bonded_neighbours_Å": {"O87": "W109 1.84, La75 2.58, La78 2.69, La79 2.79", "O91": "W109 1.80, La79 2.54, La76 2.66", "W109": "O91 1.80, O87 1.84, F112 1.87, F113 1.90, F110 2.02, F114 2.09, F115 2.13"}, "bader_charges_e": {"O87": -1.18, "O91": -1.09, "W109": 3.27}, "gap_eV": {"r²SCAN+rVV10": 3.17, "HSE06-D3(BJ)": 4.19}, "band_edges_from_the_vacuum_eV": {"r²SCAN+rVV10": {"highest_filled": -6.2, "lowest_empty": -3.03}, "HSE06-D3(BJ)": {"highest_filled": -6.86, "lowest_empty": -2.67}}, "dipole_e_Å": -0.4, "other_bonds_since_the_reactants": "La75–F115, La76–F115, La79–F114 and O101–H108 formed, and La75–O91 and O87–H108 parted"}, {"state": "the leaving gas", "is": "a molecule of HF", "lengths_Å": {"H94–F111": 0.92}, "stiff_vibrations_per_cm": [4094], "bonded_neighbours_Å": {"H94": "F111 0.92", "F111": "H94 0.92"}, "bader_charges_e": {"H94": 0.72, "F111": -0.72}, "homo_lumo_gap_eV": {"r²SCAN+rVV10": 9.73, "HSE06-D3(BJ)": 10.74}}]}, "structures": {"about": "Positions in Å of the reacting groups and the atoms that hold them, with the vacuum along +z. The slab is periodic in its plane, so two bonded atoms may be printed a cell apart. The minima and saddles are r²SCAN+rVV10's.", "the path's start": "La74 2.08 7.96 16.00; La75 1.81 1.16 15.52; La76 0.17 4.50 16.30; La78 5.80 0.79 15.73; La79 3.85 4.64 15.66; O87 3.72 2.24 16.82; O91 2.42 4.44 17.83; H94 2.76 5.22 18.30; W109 3.32 2.78 18.54; F110 2.91 0.85 18.77; F111 3.85 4.10 19.82; F112 4.92 2.02 19.20; F113 1.97 2.70 19.85; F114 4.95 4.05 17.75; F115 1.34 2.39 17.54", "the saddle": "La74 2.07 7.97 16.01; La75 1.81 1.15 15.49; La76 0.18 4.51 16.29; La78 5.81 0.78 15.73; La79 3.83 4.69 15.68; O87 3.74 2.14 16.87; O91 2.36 4.41 17.73; H94 2.75 4.98 18.66; W109 3.23 2.85 18.48; F110 2.96 0.90 18.85; F111 3.40 4.86 19.64; F112 4.61 2.49 19.66; F113 1.97 2.83 19.87; F114 4.83 4.01 17.85; F115 1.33 2.26 17.58", "the path's end": "La74 2.01 7.91 16.24; La75 1.80 1.15 15.48; La76 0.15 4.50 16.25; La78 5.83 0.79 15.72; La79 3.85 4.66 15.71; O87 3.72 2.23 16.87; O91 2.34 4.47 17.86; H94 2.25 5.78 18.52; W109 3.10 2.90 18.46; F110 2.82 0.95 18.85; F111 2.17 6.72 18.83; F112 4.35 2.60 19.81; F113 1.89 3.03 19.91; F114 4.69 4.12 18.11; F115 1.27 2.33 17.56"}, "notes_on_the_results": {"doubts": ["The path's start lies 0.43 eV above the adsorbed complex. No path up to it was converged, so a higher saddle may lie there. Or a much easier way may start from that complex.", "By the adsorbed complex, O92–H95 parted too. The equation doesn't show that, and the energies include it.", "By the path's start, La75–F115, La76–F115 and La79–F114 formed, and W109–F114 and W109–F115 lengthened by over a fifth, and O87–H108 parted too. The equation doesn't show that, and the energies include it."]}, "run_times": ["search for the step's paths with the learned potential PET-MAD and D3(BJ) (115 atoms): 6,251 s on 16 vCPUs (AMD EPYC).", "first guesses at the step's saddles with the learned potential PET-MAD and D3(BJ) (115 atoms): 417 s on 16 vCPUs (AMD EPYC).", "searches for saddles and their ends with a learned potential, and not DFT, 3 runs (115 atoms): 58 to 759 s each on one shared H100.", "turning groups about their bonds, with no energies: 3 s on 4 vCPUs (Intel Xeon).", "relaxations with a learned potential, and not DFT, 2 runs (113 to 115 atoms): 34 to 39 s each on one shared H100.", "checks of the proposed structures with the learned potential PET-MAD and D3(BJ), 2 runs (115 atoms): 67 to 744 s each on 8 vCPUs (AMD EPYC).", "r²SCAN+rVV10 relaxation in our DFT code, with the learned potential PET-MAD choosing the steps, 12 runs (108 to 115 atoms): 68 to 301 s each on 16 vCPUs (AMD EPYC, Intel Xeon).", "r²SCAN+rVV10 single point in our DFT code, with a search for lower electronic states, 15 runs (108 to 115 atoms): 83 to 252 s each on 16 vCPUs (AMD EPYC, Intel Xeon, Intel Xeon 6975P-C).", "r²SCAN+rVV10 relaxation of a molecule in our DFT code, with the learned potential PET-MAD choosing the steps, 2 runs (2 to 7 atoms): 18 to 19 s each on 8 vCPUs (AMD EPYC).", "r²SCAN+rVV10 single point of a molecule in our DFT code, with a search for lower electronic states, 2 runs (2 to 7 atoms): 20 to 31 s each on 8 vCPUs (AMD EPYC, AMD EPYC 9755).", "r²SCAN+rVV10 search for saddles and their ends in our DFT code, with the learned potential PET-MAD choosing the steps (115 atoms): 3,301 s on 16 vCPUs (Intel Xeon).", "search for the lowest product with the learned potential PET-MAD and D3(BJ) (115 atoms): 428 s on 16 vCPUs (Intel Xeon).", "relaxations with the learned potential PET-MAD and D3(BJ) (113 atoms): 154 s on 16 vCPUs (AMD EPYC).", "rev-vdW-DF2 single point of a molecule in our DFT code, with a search for lower electronic states, 2 runs (2 to 7 atoms): 13 to 14 s each on 8 vCPUs (AMD EPYC, AMD EPYC 9755).", "RPBE single point of a molecule in our DFT code, with a search for lower electronic states, 2 runs (2 to 7 atoms): 6 to 11 s each on 8 vCPUs (AMD EPYC, AMD EPYC 9755).", "HSE06-D3(BJ) single point of a molecule in our DFT code, with a search for lower electronic states (7 atoms): 12 s on one H200.", "ωB97M-V single point of a molecule in our DFT code, with a search for lower electronic states (7 atoms): 14 s on one H200.", "HSE06-D3(BJ) single point of a molecule in our DFT code, with a search for lower electronic states (2 atoms): 15 s on 8 vCPUs (AMD EPYC).", "ωB97M-V single point of a molecule in our DFT code, with a search for lower electronic states (2 atoms): 56 s on 8 vCPUs (AMD EPYC 9755).", "rev-vdW-DF2 single point in our DFT code, with a search for lower electronic states (108 atoms): 62 s on 16 vCPUs (Intel Xeon).", "RPBE single point in our DFT code, with a search for lower electronic states (108 atoms): 62 s on 16 vCPUs (AMD EPYC).", "HSE06-D3(BJ) single point in our DFT code, with a search for lower electronic states (108 atoms): 19 s on one H100.", "ωB97M-V single point in our DFT code, with a search for lower electronic states (108 atoms): 32 s on one H100.", "rev-vdW-DF2 single points on 4 structures in our DFT code, with a search for lower electronic states (115 atoms): 245 s on 16 vCPUs (AMD EPYC).", "RPBE single points on 4 structures in our DFT code, with a search for lower electronic states (115 atoms): 260 s on 16 vCPUs (Intel Xeon).", "HSE06-D3(BJ) single points on 4 structures in our DFT code, with a search for lower electronic states (115 atoms): 68 s on one H100.", "ωB97M-V single points on 4 structures in our DFT code, with a search for lower electronic states (115 atoms): 4,582 s on 16 vCPUs (Intel Xeon).", "r²SCAN+rVV10 force constants by finite differences in our DFT code, 5 runs (108 to 115 atoms): 908 to 1,074 s each on 16 vCPUs (AMD EPYC).", "r²SCAN+rVV10 force constants by finite differences in our DFT code, 2 runs (2 to 7 atoms): 40 to 131 s each on 8 vCPUs (AMD EPYC, AMD EPYC 9755)."]}